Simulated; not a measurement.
{"formula": "VMn3Ru4", "space_group": "Pmmm", "property": "Bader charges", "method": {"name": "r²SCAN, with Bader's analysis of the density", "program": "our DFT code", "known_error": "In our tests on over 100 crystals, our DFT code's and VASP's mean charges of an element differed by 0.01 e in the median, and by about 0.3 e at most, in perchlorates, where our DFT code's match a calculation with all the electrons."}, "notes": ["Sites are numbered by element in the order of the structure's list, and are given only where an element's atoms differ by 0.05 e or more.", "A Bader charge is not an oxidation state: in a salt it's usually smaller, and in an alloy it also counts how the atoms share the space.", "Our own script averages the atoms' charges, and gives any maximum of the density on a bond between two like atoms of a non-metal or metalloid to those atoms.", "Electrons between the atoms, as in an electride, count as an atom's unless the density has a maximum there.", "The remaining notes are on the crystal's structure and ground state.", "r²SCAN can give a metal moments that are too large, or that the real one lacks, and can choose the wrong order.", "r²SCAN's large moments on Mn made several metals' volumes over 5% too large in our tests."], "values": {"mean_charges_e": {"V": 1.18, "Mn": 0.69, "Ru": -0.81}, "charges_of_unlike_sites_e": {"Ru1": -0.86, "Ru2": -0.76, "Ru3": -0.81}, "mean_basin_volumes_Å3": {"V": 9.0, "Mn": 10.2, "Ru": 17.0}}, "structure": {"cell": {"a": 3.014, "b": 4.228, "c": 8.446}, "sites": [["V", "1a", 0, 0, 0], ["Mn", "1c", 0, 0, 0.5], ["Mn", "2r", 0, 0.5, 0.2524], ["Ru", "1f", 0.5, 0.5, 0], ["Ru", "1h", 0.5, 0.5, 0.5], ["Ru", "2s", 0.5, 0, 0.2411]], "relaxed_in": "r²SCAN", "starting_structure": "a calculated one from the Alexandria database"}, "ground_state": {"method": "r²SCAN", "program": "our DFT code", "energy_above_hull_meV_per_atom": 0, "magnetic_order": "ferromagnetic"}, "run_times": {"this_property": ["Our DFT code, r²SCAN single point with Bader charges (8 atoms, 768 k-points, spin-polarised): 44 s on 16 vCPUs (AMD EPYC)."]}}